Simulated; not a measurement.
{"formula": "WP4O12", "space_group": "C2/c", "property": "electric field gradients and quadrupole couplings", "method": {"name": "r²SCAN+U (U = 3 eV on W)", "program": "dft", "known_error": "In our tests on 74 crystals, none a known magnet or with a U, 83 quadrupole couplings lay typically 10% from the measured ones, but small ones can be far off, and in four salts with nearly degenerate d orbitals Fe's Mössbauer splittings were mostly 1.6 to 3 times too large."}, "notes": ["The gradients are for atoms at rest. Vzz is the tensor's principal value of largest size. A coupling is the size of eQVzz/h, for the isotope's tabulated quadrupole moment Q (Stone, IAEA, INDC(NDS)-0833, 2021). A site's number counts its element's sites in the structure's order.", "Spin–orbit coupling is left out, which can move the gradients at and beside W. In our tests it moved some heavy elements' by next to nothing, and Bi's in Bi₂Se₃ by over half.", "We haven't compared a gradient at W with measurement, so the known error doesn't cover it.", "The gradients are those of the magnetic state, whose order, uneven filling of the orbitals or slight distortion can give a site a gradient or an asymmetry that the structure's symmetry forbids. Where it makes a site's atoms differ, the largest is given. An NQR line leaves out the hyperfine field of that order, which would split it.", "The remaining notes are on the crystal's structure and ground state.", "The gap in r²SCAN+U may be too narrow, but a U on Mo or W can also open a gap in a crystal that is really a metal.", "The magnetic orders were compared without spin–orbit coupling, which is strong on W, and can change which is lowest.", "r²SCAN+U can choose the wrong magnetic order, or give one to a crystal that really has none."], "caution": "Some of these results are doubtful; see the notes after them.", "values": {"sites": {"W": {"Vzz_1e21_V_per_m2": -17.4, "asymmetry": 0.24}, "P1": {"Vzz_1e21_V_per_m2": -3.99, "asymmetry": 0.95}, "P2": {"Vzz_1e21_V_per_m2": -7.53, "asymmetry": 0.43}, "O1": {"Vzz_1e21_V_per_m2": 11.2, "asymmetry": 0.12, "Vzz_axis": "towards a neighbouring P", "isotope": "17O", "quadrupole_coupling_size_MHz": 6.94, "highest_NQR_line_MHz": 2.08}, "O2": {"Vzz_1e21_V_per_m2": 10.6, "asymmetry": 0.08, "Vzz_axis": "towards a neighbouring P", "isotope": "17O", "quadrupole_coupling_size_MHz": 6.58, "highest_NQR_line_MHz": 1.97}, "O3": {"Vzz_1e21_V_per_m2": 11.0, "asymmetry": 0.3, "Vzz_axis": "towards a neighbouring P", "isotope": "17O", "quadrupole_coupling_size_MHz": 6.8, "highest_NQR_line_MHz": 2.01}, "O4": {"Vzz_1e21_V_per_m2": 14.3, "asymmetry": 0.19, "Vzz_axis": "at 21° to its shortest bond (to P)", "isotope": "17O", "quadrupole_coupling_size_MHz": 8.83, "highest_NQR_line_MHz": 2.63}, "O5": {"Vzz_1e21_V_per_m2": 6.54, "asymmetry": 0.12, "Vzz_axis": "towards a neighbouring P", "isotope": "17O", "quadrupole_coupling_size_MHz": 4.05, "highest_NQR_line_MHz": 1.21}, "O6": {"Vzz_1e21_V_per_m2": 13.6, "asymmetry": 0.31, "Vzz_axis": "at 23° to its shortest bond (to P)", "isotope": "17O", "quadrupole_coupling_size_MHz": 8.44, "highest_NQR_line_MHz": 2.49}}}, "structure": {"cell": {"a": 14.895, "b": 7.362, "c": 9.437, "beta": 116.02}, "sites": [["W", "4e", 0, 0.1697, 0.25], ["P", "8f", 0.1253, 0.1505, 0.6582], ["P", "8f", 0.1651, 0.4573, 0.2103], ["O", "8f", 0.0483, 0.1739, 0.4927], ["O", "8f", 0.0976, 0.0274, 0.7608], ["O", "8f", 0.1007, 0.3539, 0.2705], ["O", "8f", 0.1523, 0.3354, 0.7497], ["O", "8f", 0.1563, 0.4263, 0.0526], ["O", "8f", 0.2234, 0.0793, 0.6525]], "relaxed_in": "r²SCAN+U (U = 3 eV on W)", "starting_structure": "a calculated one from the Alexandria database"}, "ground_state": {"method": "r²SCAN+U", "program": "dft", "energy_above_hull_meV_per_atom": 10, "magnetic_order": "antiferromagnetic"}, "notes_on_the_results": {"notes": ["By Löwdin's projections, O1's p orbital along the axis of Vzz holds 1.54 electrons, and the two across it 1.79 each on average; O4's p orbital along the axis of Vzz holds 1.47 electrons, and the two across it 1.81 each on average; O6's p orbital along the axis of Vzz holds 1.48 electrons, and the two across it 1.80 each on average. These counts move charge from anions to cations, so they compare only between sites with like neighbours, and to about 0.03 electron. In our tests such counts followed large changes of a gradient, but not always those of about 10%.", "Where the asymmetry is near 1, Vzz's sign and axis say little.", "The remaining notes are on the crystal's structure and ground state.", "The electrons with a U may settle in several states, and this is the lowest that a search found in this cell."]}, "run_times": {"this_property": ["r²SCAN+U single point with electric field gradients (34 atoms, 100 k-points, spin-polarised): 76 s on 16 vCPUs (AMD EPYC).", "r²SCAN+U single point (34 atoms, 100 k-points, spin-polarised): 91 s on 16 vCPUs (AMD EPYC).", "Together these used 45 vCPU-minutes."]}}